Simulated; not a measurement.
{"series": "H adatoms on bare faces of compounds and semiconductors", "what_changes": "the substrate", "about": "These values are gathered from the members' own records, and the series may have further members that aren't given here. A pair of members is compared in the methods that have both. The methods disagree on it if two put it in opposite orders, each by more than any stated margin, and it's otherwise too close to tell if one is within that margin. Signs are counted likewise. A percentage is null where the mean size is within the margin. Agreement between methods doesn't show that they're right.", "quantities": [{"quantity": "barrier for hopping, in the easiest direction, in eV", "methods_and_checks": ["Plane-wave PAW in the DFT code. Sites and paths were searched on a learned potential that was corrected to each member's first method, and were converged in every semilocal one, while any hybrid's values are single points. A barrier for hopping is the highest saddle on the lowest route that was found from the adatom's lowest site to a copy of it, less that site's energy. On flat faces, mostly of metals, r²SCAN+rVV10's barriers have a median error of 26% against 87 measurements, which misses our mark of 20%. Only 9 of them weren't on metals."], "members": [{"member": "bare AlN(10-10)", "r²SCAN+rVV10": 1.582, "rev-vdW-DF2": 1.533, "PBEsol": 1.547, "HSE06": 1.736}, {"member": "bare CoSi₂(111), ending in a Si–Co–Si trilayer", "r²SCAN+rVV10": 0.501, "rev-vdW-DF2": 0.505, "RPBE": 0.531}, {"member": "bare GaAs(110)", "note": "Its own record lists a doubt.", "r²SCAN+rVV10": 0.993, "rev-vdW-DF2": 0.854, "PBEsol": 0.824, "HSE06": 0.998}, {"member": "bare GaN(10-10)", "note": "Its own record lists a doubt.", "r²SCAN+rVV10": 2.062, "rev-vdW-DF2": 2.066, "PBEsol": 1.998, "HSE06": 2.16}, {"member": "bare InAs(110)", "note": "Its own record lists a doubt.", "r²SCAN+rVV10": 0.951, "rev-vdW-DF2": 0.925, "PBEsol": 0.867, "HSE06": 0.974}, {"member": "bare InP(110)", "r²SCAN+rVV10": 1.313, "rev-vdW-DF2": 1.285, "PBEsol": 1.202, "HSE06": 1.353}, {"member": "bare MgO(100)", "note": "Its own record lists a doubt.", "r²SCAN+rVV10": 0.322, "rev-vdW-DF2": 0.446, "PBEsol": 0.543, "HSE06": 0.423}, {"member": "bare NiAl(110)", "r²SCAN+rVV10": 0.228, "rev-vdW-DF2": 0.202, "RPBE": 0.2}, {"member": "bare NiSi(010), in the setting Pnma, whose b is the shortest axis", "note": "Its own record lists a doubt.", "r²SCAN+rVV10": 0.734, "rev-vdW-DF2": 0.65, "RPBE": 0.71}, {"member": "bare RuAl(110)", "note": "Its own record lists a doubt.", "rev-vdW-DF2": 0.334, "RPBE": 0.348}, {"member": "bare Si(100), with buckled dimers (p(2×2))", "note": "Its own record lists a doubt.", "r²SCAN+rVV10": 1.766, "rev-vdW-DF2": 1.663, "PBEsol": 1.573, "HSE06": 1.902}, {"member": "bare TaC(100)", "r²SCAN+rVV10": 0.783, "rev-vdW-DF2": 0.678, "RPBE": 0.764}, {"member": "bare TiC(100)", "r²SCAN+rVV10": 1.073, "rev-vdW-DF2": 0.974, "RPBE": 0.993}, {"member": "bare TiN(100)", "note": "Its own record lists a doubt.", "r²SCAN+rVV10": 0.573, "rev-vdW-DF2": 0.487, "RPBE": 0.561}, {"member": "bare TiN(111), ending in Ti", "note": "Its own record lists a doubt.", "rev-vdW-DF2": 0.396, "r²SCAN+rVV10": 0.395, "RPBE": 0.361}, {"member": "bare WC(0001), ending in W", "r²SCAN+rVV10": 0.375, "rev-vdW-DF2": 0.359, "RPBE": 0.352}, {"member": "bare ZrN(100)", "note": "Its own record lists a doubt.", "r²SCAN+rVV10": 0.303, "rev-vdW-DF2": 0.254, "RPBE": 0.332}, {"member": "bare anatase TiO₂(101)", "note": "Its own record lists a doubt.", "r²SCAN+rVV10": 0.774, "rev-vdW-DF2": 0.686, "PBEsol": 0.573, "HSE06": 0.89}, {"member": "bare cubic TaN(100), distorted", "note": "Its own record lists a doubt.", "rev-vdW-DF2": 0.669, "r²SCAN+rVV10": 0.716, "RPBE": 0.746}, {"member": "bare monoclinic ZrO₂(-111)", "note": "Its own record lists a doubt.", "r²SCAN+rVV10": 1.764, "rev-vdW-DF2": 1.687, "PBEsol": 1.491, "HSE06": 1.786}, {"member": "bare rutile TiO₂(110)", "note": "Its own record lists a doubt.", "r²SCAN+rVV10": 1.18, "rev-vdW-DF2": 1.103, "PBEsol": 0.944, "HSE06": 1.261}, {"member": "bare tetragonal W₂N(001), of the β-Mo₂N type", "note": "Its own record lists a doubt.", "rev-vdW-DF2": 0.332, "r²SCAN+rVV10": 0.367, "RPBE": 0.425}, {"member": "bare wurtzite ZnO(10-10)", "note": "Its own record lists a doubt.", "r²SCAN+rVV10": 1.06, "rev-vdW-DF2": 1.058, "PBEsol": 0.981, "HSE06": 1.136}, {"member": "bare α-quartz SiO₂(0001), closed by siloxane bridges", "note": "Its own record lists a doubt.", "r²SCAN+rVV10": 0.01, "rev-vdW-DF2": 0.005, "PBEsol": 0.002}, {"member": "bare β-Mo₂N(001)", "note": "Its own record lists a doubt.", "rev-vdW-DF2": 0.318, "r²SCAN+rVV10": 0.267, "RPBE": 0.296}, {"member": "bare β-Si₃N₄(0001)", "r²SCAN+rVV10": 2.266, "rev-vdW-DF2": 2.179, "PBEsol": 2.148, "HSE06": 2.367}, {"member": "bare θ-TaN(0001), ending in Ta", "note": "Its own record lists a doubt.", "rev-vdW-DF2": 0.35, "r²SCAN+rVV10": 0.338, "RPBE": 0.339}]}, {"quantity": "barrier for hopping, in any other direction, in eV", "methods_and_checks": ["Plane-wave PAW in the DFT code. Sites and paths were searched on a learned potential that was corrected to each member's first method, and were converged in every semilocal one, while any hybrid's values are single points. A barrier for hopping is the highest saddle on the lowest route that was found from the adatom's lowest site to a copy of it, less that site's energy. On flat faces, mostly of metals, r²SCAN+rVV10's barriers have a median error of 26% against 87 measurements, which misses our mark of 20%. Only 9 of them weren't on metals."], "members": [{"member": "bare AlN(10-10)", "r²SCAN+rVV10": 1.843, "rev-vdW-DF2": 1.644, "PBEsol": 1.762, "HSE06": 2.132}, {"member": "bare GaAs(110)", "note": "Its own record lists a doubt.", "r²SCAN+rVV10": 1.047, "rev-vdW-DF2": 0.885, "PBEsol": 0.844, "HSE06": 1.105}, {"member": "bare GaN(10-10)", "note": "Its own record lists a doubt.", "r²SCAN+rVV10": 2.29, "rev-vdW-DF2": 2.16, "PBEsol": 2.045, "HSE06": 2.35}, {"member": "bare Ge(100), with buckled dimers (p(2×2))", "note": "Its own record lists a doubt.", "r²SCAN+rVV10": 1.827, "rev-vdW-DF2": 1.424, "PBEsol": 1.347, "HSE06": 1.998}, {"member": "bare InAs(110)", "note": "Its own record lists a doubt.", "r²SCAN+rVV10": 1.19, "rev-vdW-DF2": 1.004, "PBEsol": 1.012, "HSE06": 1.304}, {"member": "bare InP(110)", "r²SCAN+rVV10": 1.467, "rev-vdW-DF2": 1.315, "PBEsol": 1.297, "HSE06": 1.608}, {"member": "bare NiAl(110)", "r²SCAN+rVV10": 0.785, "rev-vdW-DF2": 0.699, "RPBE": 0.673}, {"member": "bare NiSi(010), in the setting Pnma, whose b is the shortest axis", "note": "Its own record lists a doubt.", "r²SCAN+rVV10": 0.763, "rev-vdW-DF2": 0.673, "RPBE": 0.751}, {"member": "bare RuAl(110)", "note": "Its own record lists a doubt.", "rev-vdW-DF2": 0.69, "r²SCAN+rVV10": 0.692, "RPBE": 0.681}, {"member": "bare RuO₂(110)", "rev-vdW-DF2": 2.162, "r²SCAN+rVV10": 2.307, "RPBE": 2.256}, {"member": "bare Si(100), with buckled dimers (p(2×2))", "note": "Its own record lists a doubt.", "r²SCAN+rVV10": 1.979, "rev-vdW-DF2": 1.786, "PBEsol": 1.791, "HSE06": 2.013}, {"member": "bare anatase TiO₂(101)", "note": "Its own record lists a doubt.", "r²SCAN+rVV10": 1.335, "rev-vdW-DF2": 1.202, "PBEsol": 1.137, "HSE06": 1.449}, {"member": "bare cubic TaN(100), distorted", "note": "Its own record lists a doubt.", "rev-vdW-DF2": 0.734, "r²SCAN+rVV10": 0.773, "RPBE": 0.818}, {"member": "bare monoclinic ZrO₂(-111)", "note": "Its own record lists a doubt.", "r²SCAN+rVV10": 1.918, "rev-vdW-DF2": 1.825, "HSE06": 1.968}, {"member": "bare rutile TiO₂(110)", "note": "Its own record lists a doubt.", "r²SCAN+rVV10": 2.336, "rev-vdW-DF2": 2.18, "PBEsol": 2.022, "HSE06": 2.252}, {"member": "bare wurtzite ZnO(10-10)", "note": "Its own record lists a doubt.", "r²SCAN+rVV10": 1.746, "rev-vdW-DF2": 1.925, "PBEsol": 1.996, "HSE06": 1.732}, {"member": "bare β-Mo₂N(001)", "note": "Its own record lists a doubt.", "rev-vdW-DF2": 0.352, "r²SCAN+rVV10": 0.288, "RPBE": 0.305}], "agreement": {"margin": 0.02, "all methods": {"on_each_member's_sign": {"agree": 17, "disagree": 0}, "on_each_pair's_order": {"agree": 118, "disagree": 10, "too_close_to_tell": 8}}, "rev-vdW-DF2 against r²SCAN+rVV10": {"on_each_member's_sign": {"agree": 17, "disagree": 0}, "on_each_pair's_order": {"agree": 123, "disagree": 5, "too_close_to_tell": 8}, "mean_difference": -0.113, "mean_absolute_difference_as_percent_of_the_mean_size": 9.8, "mean_absolute_difference_in_changes_between_members_as_percent_of_their_mean_size": 17.5}, "HSE06 against r²SCAN+rVV10": {"on_each_member's_sign": {"agree": 11, "disagree": 0}, "on_each_pair's_order": {"agree": 49, "disagree": 4, "too_close_to_tell": 2}, "mean_difference": 0.0848, "mean_absolute_difference_as_percent_of_the_mean_size": 5.9, "mean_absolute_difference_in_changes_between_members_as_percent_of_their_mean_size": 22.6}, "PBEsol against r²SCAN+rVV10": {"on_each_member's_sign": {"agree": 10, "disagree": 0}, "on_each_pair's_order": {"agree": 40, "disagree": 4, "too_close_to_tell": 1}, "mean_difference": -0.181, "mean_absolute_difference_as_percent_of_the_mean_size": 13.5, "mean_absolute_difference_in_changes_between_members_as_percent_of_their_mean_size": 36.5}, "RPBE against r²SCAN+rVV10": {"on_each_member's_sign": {"agree": 6, "disagree": 0}, "on_each_pair's_order": {"agree": 11, "disagree": 1, "too_close_to_tell": 3}, "mean_difference": -0.0207, "mean_absolute_difference_as_percent_of_the_mean_size": 4.4, "mean_absolute_difference_in_changes_between_members_as_percent_of_their_mean_size": 9.5}}}, {"quantity": "adsorption energy, in eV", "methods_and_checks": ["Plane-wave PAW in the DFT code. Sites and paths were searched on a learned potential that was corrected to each member's first method, and were converged in every semilocal one, while any hybrid's values are single points. An adsorption energy is from the clean slab and the free atom, and is negative where the atom binds. Against 26 measured adsorption energies of metal atoms, nearly all on metals, r²SCAN+rVV10's median error is 26% (0.53 eV; always guessing the measured median gives 15%), and it binds too strongly in 21. That misses our mark of 10%."], "members": [{"member": "bare AlN(10-10)", "r²SCAN+rVV10": -2.562, "rev-vdW-DF2": -2.56, "PBEsol": -2.533, "HSE06+D3(BJ)": -2.504}, {"member": "bare CoSi₂(111), ending in a Si–Co–Si trilayer", "r²SCAN+rVV10": -2.952, "rev-vdW-DF2": -2.891, "RPBE": -2.652}, {"member": "bare GaAs(110)", "note": "Its own record lists a doubt.", "r²SCAN+rVV10": -1.658, "rev-vdW-DF2": -1.736, "PBEsol": -1.658, "HSE06+D3(BJ)": -1.56}, {"member": "bare GaN(10-10)", "note": "Its own record lists a doubt.", "r²SCAN+rVV10": -2.999, "rev-vdW-DF2": -3.016, "PBEsol": -2.921, "HSE06+D3(BJ)": -2.928}, {"member": "bare Ge(100), with buckled dimers (p(2×2))", "note": "Its own record lists a doubt.", "r²SCAN+rVV10": -2.766, "rev-vdW-DF2": -2.788, "PBEsol": -2.617, "HSE06+D3(BJ)": -2.635}, {"member": "bare InAs(110)", "note": "Its own record lists a doubt.", "r²SCAN+rVV10": -1.808, "rev-vdW-DF2": -1.908, "PBEsol": -1.808, "HSE06+D3(BJ)": -1.715}, {"member": "bare InP(110)", "r²SCAN+rVV10": -2.079, "rev-vdW-DF2": -2.165, "PBEsol": -2.05, "HSE06+D3(BJ)": -1.988}, {"member": "bare MgO(100)", "note": "Its own record lists a doubt.", "r²SCAN+rVV10": -0.587, "rev-vdW-DF2": -0.739, "PBEsol": -0.742, "HSE06+D3(BJ)": -0.528}, {"member": "bare NiAl(110)", "r²SCAN+rVV10": -2.778, "rev-vdW-DF2": -2.726, "RPBE": -2.455}, {"member": "bare NiSi(010), in the setting Pnma, whose b is the shortest axis", "note": "Its own record lists a doubt.", "r²SCAN+rVV10": -2.982, "rev-vdW-DF2": -2.932, "RPBE": -2.719}, {"member": "bare RuAl(110)", "note": "Its own record lists a doubt.", "rev-vdW-DF2": -3.074, "r²SCAN+rVV10": -3.112, "RPBE": -2.813}, {"member": "bare RuO₂(110)", "rev-vdW-DF2": -3.502, "r²SCAN+rVV10": -3.511, "RPBE": -3.237}, {"member": "bare Si(100), with buckled dimers (p(2×2))", "note": "Its own record lists a doubt.", "r²SCAN+rVV10": -3.29, "rev-vdW-DF2": -3.192, "PBEsol": -3.248, "HSE06+D3(BJ)": -3.157}, {"member": "bare TaC(100)", "r²SCAN+rVV10": -2.475, "rev-vdW-DF2": -2.465, "RPBE": -2.26}, {"member": "bare TiC(100)", "r²SCAN+rVV10": -2.872, "rev-vdW-DF2": -2.884, "RPBE": -2.618}, {"member": "bare TiN(100)", "note": "Its own record lists a doubt.", "r²SCAN+rVV10": -2.235, "rev-vdW-DF2": -2.175, "RPBE": -1.966}, {"member": "bare TiN(111), ending in Ti", "note": "Its own record lists a doubt.", "rev-vdW-DF2": -3.778, "r²SCAN+rVV10": -3.714, "RPBE": -3.447}, {"member": "bare WC(0001), ending in W", "r²SCAN+rVV10": -3.535, "rev-vdW-DF2": -3.45, "RPBE": -3.178}, {"member": "bare ZrN(100)", "note": "Its own record lists a doubt.", "r²SCAN+rVV10": -2.678, "rev-vdW-DF2": -2.566, "RPBE": -2.406}, {"member": "bare anatase TiO₂(101)", "note": "Its own record lists a doubt.", "r²SCAN+rVV10": -2.286, "rev-vdW-DF2": -2.387, "PBEsol": -2.441, "HSE06+D3(BJ)": -2.016}, {"member": "bare cubic TaN(100), distorted", "note": "Its own record lists a doubt.", "rev-vdW-DF2": -2.882, "r²SCAN+rVV10": -2.908, "RPBE": -2.653}, {"member": "bare monoclinic HfO₂(-111)", "note": "Its own record lists a doubt.", "r²SCAN+rVV10": -1.272, "rev-vdW-DF2": -1.314, "PBEsol": -1.317, "HSE06+D3(BJ)": -1.216}, {"member": "bare monoclinic ZrO₂(-111)", "note": "Its own record lists a doubt.", "r²SCAN+rVV10": -1.308, "rev-vdW-DF2": -1.527, "PBEsol": -1.559, "HSE06+D3(BJ)": -1.066}, {"member": "bare rutile TiO₂(110)", "note": "Its own record lists a doubt.", "r²SCAN+rVV10": -2.681, "rev-vdW-DF2": -2.761, "PBEsol": -2.796, "HSE06+D3(BJ)": -2.402}, {"member": "bare tetragonal W₂N(001), of the β-Mo₂N type", "note": "Its own record lists a doubt.", "rev-vdW-DF2": -3.029, "r²SCAN+rVV10": -3.079, "RPBE": -2.829}, {"member": "bare wurtzite ZnO(10-10)", "note": "Its own record lists a doubt.", "r²SCAN+rVV10": -2.351, "rev-vdW-DF2": -2.607, "PBEsol": -2.62, "HSE06+D3(BJ)": -2.153}, {"member": "bare α-Al₂O₃(0001)", "note": "Its own record lists a doubt.", "r²SCAN+rVV10": -1.197, "rev-vdW-DF2": -1.272, "PBEsol": -1.219, "HSE06+D3(BJ)": -1.134}, {"member": "bare α-quartz SiO₂(0001), closed by siloxane bridges", "note": "Its own record lists a doubt.", "r²SCAN+rVV10": -0.049, "rev-vdW-DF2": -0.052, "PBEsol": -0.004, "HSE06+D3(BJ)": -0.034}, {"member": "bare β-Mo₂N(001)", "note": "Its own record lists a doubt.", "rev-vdW-DF2": -2.899, "r²SCAN+rVV10": -2.823, "RPBE": -2.578}, {"member": "bare β-Si₃N₄(0001)", "r²SCAN+rVV10": -3.401, "rev-vdW-DF2": -3.332, "PBEsol": -3.3, "HSE06+D3(BJ)": -3.344}, {"member": "bare θ-TaN(0001), ending in Ta", "note": "Its own record lists a doubt.", "rev-vdW-DF2": -3.746, "r²SCAN+rVV10": -3.803, "RPBE": -3.48}], "agreement": {"margin": 0.02, "all methods": {"on_each_member's_sign": {"agree": 30, "disagree": 0, "too_close_to_tell": 1}, "on_each_pair's_order": {"agree": 441, "disagree": 10, "too_close_to_tell": 14}}, "rev-vdW-DF2 against r²SCAN+rVV10": {"on_each_member's_sign": {"agree": 31, "disagree": 0}, "on_each_pair's_order": {"agree": 447, "disagree": 6, "too_close_to_tell": 12}, "mean_difference": -0.0195, "mean_absolute_difference_as_percent_of_the_mean_size": 2.8, "mean_absolute_difference_in_changes_between_members_as_percent_of_their_mean_size": 10.0}, "PBEsol against r²SCAN+rVV10": {"on_each_member's_sign": {"agree": 15, "disagree": 0, "too_close_to_tell": 1}, "on_each_pair's_order": {"agree": 117, "disagree": 2, "too_close_to_tell": 1}, "mean_difference": -0.0337, "mean_absolute_difference_as_percent_of_the_mean_size": 4.6, "mean_absolute_difference_in_changes_between_members_as_percent_of_their_mean_size": 12.5}, "HSE06+D3(BJ) against r²SCAN+rVV10": {"on_each_member's_sign": {"agree": 16, "disagree": 0}, "on_each_pair's_order": {"agree": 117, "disagree": 3}, "mean_difference": 0.12, "mean_absolute_difference_as_percent_of_the_mean_size": 5.9, "mean_absolute_difference_in_changes_between_members_as_percent_of_their_mean_size": 8.2}, "RPBE against r²SCAN+rVV10": {"on_each_member's_sign": {"agree": 15, "disagree": 0}, "on_each_pair's_order": {"agree": 102, "disagree": 1, "too_close_to_tell": 2}, "mean_difference": 0.278, "mean_absolute_difference_as_percent_of_the_mean_size": 9.2, "mean_absolute_difference_in_changes_between_members_as_percent_of_their_mean_size": 8.0}}}]}